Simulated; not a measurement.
{"formula": "ScAg", "space_group": "Pm-3m", "property": "plasma frequency and Fermi velocity", "method": {"name": "r²SCAN", "program": "The DFT code and BoltzTraP2 26.3.1", "known_error": "In our tests on 28 metals, its plasma frequencies missed the measured ones by 13% in the median and were mostly too high, most of all in the magnets Fe and FeSn, at 1.7 and 2.6 times the measured."}, "notes": ["BoltzTraP2 interpolated the bands from 182 irreducible k-points. The sums over the Fermi surface are at 300 K, without spin–orbit coupling. The plasma frequency is Drude's, unscreened. All electrons are taken to have one mean free path λ, which isn't calculated. Correlations that make electrons heavier are left out."], "values": {"plasma_frequency_eV": 5.35, "rms_fermi_velocity_1e5_m_per_s": 5.65, "resistivity_times_mean_free_path_1e-16_ohm_m2": 9.99}, "structure": {"cell": {"a": 3.415}, "sites": [["Sc", "1a", 0, 0, 0], ["Ag", "1b", 0.5, 0.5, 0.5]], "relaxed_in": "r²SCAN", "starting_structure": "a measured one from the Crystallography Open Database"}, "ground_state": {"method": "r²SCAN", "program": "dft", "energy_above_hull_meV_per_atom": 0, "magnetic_order": "none"}, "run_times": {"this_property": ["r²SCAN single point with band energies, 3 runs (2 atoms, 1,024 k-points): from 2 s (bands at 85 k-points) to 5 s (bands at 320 k-points) on 4 vCPUs, summing to 9 s.", "BoltzTraP2, band interpolation and Boltzmann transport, 2 runs (2 atoms, 2 bands): 7 s (85 irreducible k-points) and 7 s (182 irreducible k-points) on 4 vCPUs (Intel Xeon).", "Together these used 92 vCPU-seconds."]}}